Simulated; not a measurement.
{"formula": "BiMn(BO3)2", "space_group": "P-1", "property": "electric field gradients and quadrupole couplings", "method": {"name": "r²SCAN+U (U = 1.7 eV on Mn)", "program": "dft", "known_error": "In our tests on 74 crystals, none a known magnet or with a U, 83 quadrupole couplings lay typically 10% from the measured ones, but small ones can be far off, and in four salts with nearly degenerate d orbitals Fe's Mössbauer splittings were mostly 1.6 to 3 times too large."}, "notes": ["The gradients are for atoms at rest. Vzz is the tensor's principal value of largest size. A coupling is the size of eQVzz/h, for the isotope's tabulated quadrupole moment Q (Stone, IAEA, INDC(NDS)-0833, 2021, and for Bi arXiv:2503.19488). A site's number counts its element's sites in the structure's order. The gradients are calculated with harder PAW data than usual, which can change the gradients at elements other than Bi by about a tenth.", "Spin–orbit coupling is left out, which can move the gradients at and beside Bi. In our tests it moved some heavy elements' by next to nothing, and Bi's in Bi₂Se₃ by over half.", "The gradients are those of the magnetic state, whose order, uneven filling of the orbitals or slight distortion can give a site a gradient or an asymmetry that the structure's symmetry forbids. Where it makes a site's atoms differ, the largest is given. An NQR line leaves out the hyperfine field of that order, which would split it.", "The remaining notes are on the crystal's structure and ground state.", "In our tests on oxides, the gap in r²SCAN with a U missed measured ones by 0.5 eV on average, and was about as often too wide as too narrow.", "r²SCAN+U can choose the wrong magnetic order, or give one to a crystal that really has none.", "With a U, an order of the d orbitals can distort a crystal far more than it really does."], "caution": "The crystal's structure or ground state is in some doubt; see the notes after the results.", "values": {"sites": {"Bi": {"Vzz_1e21_V_per_m2": -19.6, "asymmetry": 0.11, "Vzz_axis": "at 19° to its shortest bond (to O)", "isotope": "209Bi", "quadrupole_coupling_size_MHz": 200, "highest_NQR_line_MHz": 33.3}, "Mn": {"Vzz_1e21_V_per_m2": -5.15, "asymmetry": 0.15, "isotope": "55Mn", "quadrupole_coupling_size_MHz": 41.1, "highest_NQR_line_MHz": 12.3}, "B": {"Vzz_1e21_V_per_m2": 3.13, "asymmetry": 0.2, "isotope": "11B", "quadrupole_coupling_size_MHz": 3.07, "highest_NQR_line_MHz": 1.54}, "O1": {"Vzz_1e21_V_per_m2": -8.3, "asymmetry": 0.35, "isotope": "17O", "quadrupole_coupling_size_MHz": 5.14, "highest_NQR_line_MHz": 1.51}, "O2": {"Vzz_1e21_V_per_m2": -7.14, "asymmetry": 0.52, "isotope": "17O", "quadrupole_coupling_size_MHz": 4.42, "highest_NQR_line_MHz": 1.27}, "O3": {"Vzz_1e21_V_per_m2": -5.89, "asymmetry": 0.51, "isotope": "17O", "quadrupole_coupling_size_MHz": 3.64, "highest_NQR_line_MHz": 1.04}}}, "structure": {"cell": {"a": 4.756, "b": 4.885, "c": 5.881, "alpha": 90.99, "beta": 111.99, "gamma": 117.88}, "sites": [["Bi", "1a", 0, 0, 0], ["Mn", "1g", 0, 0.5, 0.5], ["B", "2i", 0.4861, 0.2521, 0.7189], ["O", "2i", 0.2179, 0.4881, 0.2813], ["O", "2i", 0.22, 0.2963, 0.7231], ["O", "2i", 0.4629, 0.9671, 0.7385]], "relaxed_in": "r²SCAN+U (U = 1.7 eV on Mn)", "starting_structure": "a calculated one from the Alexandria database"}, "ground_state": {"method": "r²SCAN+U", "program": "dft", "energy_above_hull_meV_per_atom": 23, "magnetic_order": "antiferromagnetic"}, "notes_on_the_results": {"notes": ["By Löwdin's projections, Bi's p orbital along the axis of Vzz holds 0.50 electrons, and the two across it 0.45 each on average. These counts move charge from anions to cations, so they compare only between sites with like neighbours, and to about 0.03 electron. In our tests an imbalance of under 0.2 electron followed the gradient poorly.", "The remaining notes are on the crystal's structure and ground state.", "The crystal's relaxation began in space group R-3 with 10 atoms in the primitive cell, and didn't keep that symmetry.", "The electrons with a U may settle in several states, and this is the lowest that a search found in this cell."]}, "run_times": {"this_property": ["r²SCAN+U single point with electric field gradients (20 atoms, 192 k-points, spin-polarised, 800 eV cutoff): 44 s on 16 vCPUs (AMD EPYC).", "r²SCAN+U single point (20 atoms, 192 k-points, spin-polarised): 53 s on 16 vCPUs (AMD EPYC).", "Together these used 26 vCPU-minutes."]}}